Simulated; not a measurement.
{"formula": "La6Al2SiSe14", "space_group": "P3", "property": "electric field gradients and quadrupole couplings", "method": {"name": "r²SCAN+rVV10", "program": "dft", "known_error": "In our tests on 74 crystals, 83 quadrupole couplings of various elements lay typically 10% from the measured ones, and within 25% four times in five, though small ones can be far off."}, "notes": ["The gradients are for atoms at rest. Vzz is the tensor's principal value of largest size. A coupling is the size of eQVzz/h, for the isotope's tabulated quadrupole moment Q (Stone, IAEA, INDC(NDS)-0833, 2021). A site's number counts its element's sites in the structure's order.", "The remaining notes are on the crystal's structure and ground state.", "The gap in r²SCAN+rVV10 is typically 20 to 30% too narrow, by our tests."], "values": {"sites": {"La1": {"Vzz_1e21_V_per_m2": -8.89, "asymmetry": 0.68, "isotope": "139La", "quadrupole_coupling_size_MHz": 44.3, "highest_NQR_line_MHz": 9.03}, "La2": {"Vzz_1e21_V_per_m2": 9.9, "asymmetry": 0.73, "isotope": "139La", "quadrupole_coupling_size_MHz": 49.3, "highest_NQR_line_MHz": 9.96}, "Al1": {"Vzz_1e21_V_per_m2": -0.4, "asymmetry": 0.0, "Vzz_axis": "along c (towards a neighbouring Se)", "isotope": "27Al", "quadrupole_coupling_size_MHz": 1.43, "highest_NQR_line_MHz": 0.428}, "Al2": {"Vzz_1e21_V_per_m2": 0.24, "asymmetry": 0.0, "Vzz_axis": "along c", "isotope": "27Al", "quadrupole_coupling_size_MHz": 0.857, "highest_NQR_line_MHz": 0.257}, "Si": {"Vzz_1e21_V_per_m2": -0.41, "asymmetry": 0.0}, "Se1": {"Vzz_1e21_V_per_m2": 7.92, "asymmetry": 0.0}, "Se2": {"Vzz_1e21_V_per_m2": 24.1, "asymmetry": 0.0}, "Se3": {"Vzz_1e21_V_per_m2": 11.9, "asymmetry": 0.21}, "Se4": {"Vzz_1e21_V_per_m2": 11.9, "asymmetry": 0.15}, "Se5": {"Vzz_1e21_V_per_m2": 11.3, "asymmetry": 0.22}, "Se6": {"Vzz_1e21_V_per_m2": 25.0, "asymmetry": 0.06}}}, "structure": {"cell": {"a": 10.645, "c": 6.149}, "sites": [["La", "3d", 0.1064, 0.2995, 0], ["La", "3d", 0.4659, 0.4363, 0.5136], ["Al", "1a", 0, 0, 0.5901], ["Al", "1b", "1/3", "2/3", 0.7364], ["Si", "1c", "2/3", "1/3", 0.094], ["Se", "1a", 0, 0, 0.2113], ["Se", "1c", "2/3", "1/3", 0.7288], ["Se", "3d", 0.0982, 0.5758, 0.9699], ["Se", "3d", 0.1818, 0.4287, 0.5038], ["Se", "3d", 0.2383, 0.1473, 0.7328], ["Se", "3d", 0.4403, 0.189, 0.234]], "relaxed_in": "r²SCAN+rVV10", "starting_structure": "a guess, made by putting other elements into another crystal's structure, and relaxing or resizing it with learned potentials"}, "ground_state": {"method": "r²SCAN+rVV10", "program": "dft", "energy_above_hull_meV_per_atom": 0, "magnetic_order": "none"}, "notes_on_the_results": {"notes": ["By Löwdin's projections, Al1's p orbital along the axis of Vzz holds 0.59 electrons, and the two across it 0.57 each on average; Al2's p orbital along the axis of Vzz holds 0.57 electrons, and the two across it 0.59 each on average. These counts move charge from anions to cations, so they compare only between sites with like neighbours, and to about 0.03 electron. In our tests an imbalance of under 0.2 electron followed the gradient poorly."]}, "run_times": {"this_property": ["r²SCAN+rVV10 single point with electric field gradients (23 atoms, 72 k-points): 32 s on 16 vCPUs (AMD EPYC).", "r²SCAN+rVV10 single point (23 atoms, 72 k-points): 39 s on 16 vCPUs (AMD EPYC).", "Together these used 19 vCPU-minutes."]}}